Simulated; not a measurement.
{"material": "Al₀.₈₁₂₅Ga₀.₁₈₇₅N/Al₀.₉₃₇₅Ga₀.₀₆₂₅N on AlN(0001)", "family": "junctions of wurtzite nitrides and oxides", "design": {"substrate": "AlN", "face": "0001", "first": "Al0.8125Ga0.1875N", "second": "Al0.9375Ga0.0625N"}, "junction": "Al₀.₈₁₂₅Ga₀.₁₈₇₅N/Al₀.₉₃₇₅Ga₀.₀₆₂₅N on AlN(0001)", "substrate": "AlN", "face": "0001", "method": "VASP. Each layer is strained to the substrate's lattice and relaxed in r²SCAN+rVV10. Its band edges are HSE06's, plus the shift that spin–orbit coupling gives the valence edge in r²SCAN. A superlattice of the two, relaxed in r²SCAN, lines them up. An alloy's conduction edge is the centre of its lowest unfolded valley.", "check_against_measurements": {"summary": "Against ten measured wurtzite junctions, all with GaN or ZnO as one side, changes in the barrier for holes were worse than predicting none. That comes from ScAlN on GaN, which missed a second-hand value (Jin et al., 2020, as quoted by Lonergan et al., 2026) by 0.79 eV. Our DFT code gives the same barrier within 0.01, and the cause is unchecked. Scandium was left out of these rules after that was seen. The other nine missed by 0.07 on average, where their measured barriers average only 0.11 and none is over 0.25, so they miss the bar too. Of four barriers for electrons, two came out at about half the measured value, and one at over twice it. Larger barriers are unchecked, and the gaps weren't scored.", "properties": {"barrier for electrons": {"bar": "missed, with only four measured junctions against the six needed, which were 0.18 eV off on barriers that average 0.33", "least_change_taken_as_resolved": "0.35 eV"}, "barrier for holes": {"bar": "missed, with an error in a change of 0.25 eV, or 0.09 without one junction with scandium, where predicting no change has 0.17 and the bar is half of that", "least_change_taken_as_resolved": "0.35 eV"}}, "failed": {"barrier for holes, counting one junction with scandium, which was then left out of the family": "an error in a change of 0.25 eV, against a bar of 0.09 and 0.17 for predicting no change"}}, "limits": "The atoms are at rest and the interfaces abrupt. Each layer is taken as coherent and uniform, whether or not it could be grown so. This method's gaps are mostly too small, by up to about 0.3 eV in cubic III–V compounds, 0.5 in cubic II–VI ones and 0.9 in ZnO, so it can close a narrow gap that is really open. On this polar face the layers' polarisation gives them fields. The barriers are the steps at the interfaces, without those. An alloy's small cell can split its top valence bands without any strain, which lifts its valence edge. The small cell also mixes the valleys, so the conduction edge can lie 0.3 eV above the cell's lowest level, and is then uncertain by about 0.1. The line-up is the mean over two cuts of the alloy's cell, of which the first is shown.", "definition": "A barrier is the step in energy that a carrier meets in passing from the first layer into the second, as the mean of the superlattice's two interfaces. For electrons it is the second layer's conduction edge less the first's, and for holes the first layer's valence edge less the second's.", "barriers_eV": {"HSE06": {"electrons": 0.245, "holes": 0.046}, "HSE06 with spin–orbit coupling": {"electrons": 0.245, "holes": 0.049}}, "alignment_as_calculated": "of type I, with both carriers in the first layer, though its smaller barrier is near enough to zero for the method's error to change the type", "fields_along_0001_in_the_superlattices_layers_MV_per_cm": [-1.2, 0.7], "first_layer": {"material": "Al0.8125Ga0.1875N", "cell": "one special quasirandom structure of 32 atoms", "unstrained_a_by_Vegards_law_A": 3.117, "mean_strain_in_plane_percent": -0.48, "strain_along_growth_axis_percent": 0.36, "mean_tensile_stress_in_plane_GPa": -2.2, "mean_bond_lengths_A": {"Al–N": 1.886, "Ga–N": 1.936}, "band_gap_eV": {"HSE06": 5.183, "HSE06 with spin–orbit coupling": 5.18}, "HSE06_valleys_above_conduction_edge_eV": {"Γ": [0.0], "U": [0.96, 0.95, 0.95], "K": [1.15], "M": [1.86, 1.8, 1.8]}, "r2SCAN_splitting_of_top_two_valence_bands_by_strain_and_the_cells_low_symmetry_eV": 0.014, "structure_before_relaxing": {"cell_A": [[6.204, 0.0, 0.0], [-3.102, 5.373, 0.0], [0.0, 0.0, 10.049]], "symbols": ["Al", "N", "Al", "N", "Al", "N", "Al", "N", "Al", "N", "Al", "N", "Al", "N", "Ga", "N", "Ga", "N", "Al", "N", "Al", "N", "Al", "N", "Ga", "N", "Al", "N", "Al", "N", "Al", "N"], "positions_A": [[-0.0, 1.791, 1.256], [-0.0, 1.791, 3.14], [1.551, 0.895, 3.768], [1.551, 0.895, 0.628], [-0.0, 1.791, 6.281], [-0.0, 1.791, 8.165], [1.551, 0.895, 8.793], [1.551, 0.895, 5.653], [-1.551, 4.477, 1.256], [-1.551, 4.477, 3.14], [-0.0, 3.582, 3.768], [-0.0, 3.582, 0.628], [-1.551, 4.477, 6.281], [-1.551, 4.477, 8.165], [-0.0, 3.582, 8.793], [-0.0, 3.582, 5.653], [3.102, 1.791, 1.256], [3.102, 1.791, 3.14], [4.653, 0.895, 3.768], [4.653, 0.895, 0.628], [3.102, 1.791, 6.281], [3.102, 1.791, 8.165], [4.653, 0.895, 8.793], [4.653, 0.895, 5.653], [1.551, 4.477, 1.256], [1.551, 4.477, 3.14], [3.102, 3.582, 3.768], [3.102, 3.582, 0.628], [1.551, 4.477, 6.281], [1.551, 4.477, 8.165], [3.102, 3.582, 8.793], [3.102, 3.582, 5.653]]}, "structure_after_relaxing": {"cell_A": [[6.204, 0.0, 0.0], [-3.102, 5.373, 0.0], [0.0, 0.0, 10.056]], "symbols": ["Al", "N", "Al", "N", "Al", "N", "Al", "N", "Al", "N", "Al", "N", "Al", "N", "Ga", "N", "Ga", "N", "Al", "N", "Al", "N", "Al", "N", "Ga", "N", "Al", "N", "Al", "N", "Al", "N"], "positions_A": [[0.002, 1.785, 1.258], [-0.001, 1.787, 3.159], [1.547, 0.893, 3.771], [1.517, 0.876, 0.622], [0.001, 1.789, 6.264], [0.003, 1.753, 8.15], [1.548, 0.894, 8.776], [1.551, 0.895, 5.663], [-1.556, 4.482, 1.258], [-1.555, 4.479, 3.159], [-0.006, 3.578, 3.767], [-0.032, 3.563, 0.682], [-1.552, 4.479, 6.264], [-1.583, 4.499, 8.15], [-0.003, 3.58, 8.783], [-0.003, 3.58, 5.667], [3.103, 1.792, 1.252], [3.103, 1.791, 3.209], [4.657, 0.9, 3.784], [4.688, 0.916, 0.598], [3.1, 1.79, 6.272], [3.098, 1.789, 8.176], [4.654, 0.897, 8.762], [4.652, 0.899, 5.674], [1.559, 4.482, 1.266], [1.554, 4.479, 3.22], [3.108, 3.583, 3.784], [3.137, 3.602, 0.598], [1.551, 4.477, 6.26], [1.581, 4.495, 8.153], [3.104, 3.582, 8.762], [3.104, 3.58, 5.674]]}}, "second_layer": {"material": "Al0.9375Ga0.0625N", "cell": "one special quasirandom structure of 32 atoms", "unstrained_a_by_Vegards_law_A": 3.107, "mean_strain_in_plane_percent": -0.16, "strain_along_growth_axis_percent": 0.13, "mean_tensile_stress_in_plane_GPa": -0.7, "mean_bond_lengths_A": {"Al–N": 1.887, "Ga–N": 1.938}, "band_gap_eV": {"HSE06": 5.474, "HSE06 with spin–orbit coupling": 5.474}, "HSE06_valleys_above_conduction_edge_eV": {"Γ": [0.0], "U": [0.77, 0.77, 0.77], "K": [0.87], "M": [1.62, 1.62, 1.62]}, "r2SCAN_splitting_of_top_two_valence_bands_by_strain_and_the_cells_low_symmetry_eV": 0.139, "structure_before_relaxing": {"cell_A": [[6.204, 0.0, 0.0], [-3.102, 5.373, 0.0], [0.0, 0.0, 9.976]], "symbols": ["Al", "N", "Al", "N", "Al", "N", "Al", "N", "Al", "N", "Al", "N", "Al", "N", "Al", "N", "Al", "N", "Al", "N", "Al", "N", "Al", "N", "Al", "N", "Al", "N", "Al", "N", "Ga", "N"], "positions_A": [[-0.0, 1.791, 1.247], [-0.0, 1.791, 3.117], [1.551, 0.895, 3.741], [1.551, 0.895, 0.623], [-0.0, 1.791, 6.235], [-0.0, 1.791, 8.105], [1.551, 0.895, 8.729], [1.551, 0.895, 5.611], [-1.551, 4.477, 1.247], [-1.551, 4.477, 3.117], [-0.0, 3.582, 3.741], [-0.0, 3.582, 0.623], [-1.551, 4.477, 6.235], [-1.551, 4.477, 8.105], [-0.0, 3.582, 8.729], [-0.0, 3.582, 5.611], [3.102, 1.791, 1.247], [3.102, 1.791, 3.117], [4.653, 0.895, 3.741], [4.653, 0.895, 0.623], [3.102, 1.791, 6.235], [3.102, 1.791, 8.105], [4.653, 0.895, 8.729], [4.653, 0.895, 5.611], [1.551, 4.477, 1.247], [1.551, 4.477, 3.117], [3.102, 3.582, 3.741], [3.102, 3.582, 0.623], [1.551, 4.477, 6.235], [1.551, 4.477, 8.105], [3.102, 3.582, 8.729], [3.102, 3.582, 5.611]]}, "structure_after_relaxing": {"cell_A": [[6.204, 0.0, 0.0], [-3.102, 5.373, 0.0], [0.0, 0.0, 9.979]], "symbols": ["Al", "N", "Al", "N", "Al", "N", "Al", "N", "Al", "N", "Al", "N", "Al", "N", "Al", "N", "Al", "N", "Al", "N", "Al", "N", "Al", "N", "Al", "N", "Al", "N", "Al", "N", "Ga", "N"], "positions_A": [[0.0, 1.791, 1.232], [0.0, 1.791, 3.129], [1.549, 0.896, 3.728], [1.552, 0.895, 0.638], [0.0, 1.791, 6.221], [0.0, 1.791, 8.125], [1.551, 0.896, 8.717], [1.548, 0.897, 5.622], [-1.545, 4.481, 1.244], [-1.548, 4.479, 3.139], [0.0, 3.58, 3.728], [-0.0, 3.583, 0.638], [-1.549, 4.479, 6.21], [-1.517, 4.497, 8.103], [-0.0, 3.581, 8.717], [0.0, 3.578, 5.622], [3.102, 1.784, 1.244], [3.102, 1.788, 3.139], [4.655, 0.896, 3.728], [4.652, 0.895, 0.638], [3.102, 1.788, 6.21], [3.102, 1.751, 8.103], [4.653, 0.896, 8.717], [4.656, 0.897, 5.622], [1.545, 4.481, 1.244], [1.548, 4.479, 3.139], [3.102, 3.582, 3.724], [3.102, 3.582, 0.699], [1.549, 4.479, 6.21], [1.517, 4.497, 8.103], [3.102, 3.582, 8.725], [3.102, 3.582, 5.625]]}}, "superlattice_before_relaxing": {"cell_A": [[6.204, 0.0, 0.0], [-3.102, 5.373, 0.0], [0.0, 0.0, 30.052]], "symbols": ["Al", "N", "Al", "N", "Al", "N", "Al", "N", "Al", "N", "Al", "N", "Al", "N", "Ga", "N", "Ga", "N", "Al", "N", "Al", "N", "Al", "N", "Ga", "N", "Al", "N", "Al", "N", "Al", "N", "Al", "N", "Al", "N", "Al", "N", "Al", "N", "Ga", "N", "Al", "N", "Ga", "N", "Al", "N", "Al", "N", "Al", "N", "Al", "N", "Al", "N", "Al", "N", "Al", "N", "Al", "N", "Al", "N", "Al", "N", "Al", "N", "Al", "N", "Al", "N", "Al", "N", "Al", "N", "Al", "N", "Ga", "N", "Al", "N", "Al", "N", "Al", "N", "Al", "N", "Al", "N", "Al", "N", "Al", "N", "Al", "N"], "positions_A": [[0.002, 1.785, 1.258], [-0.001, 1.787, 3.159], [1.547, 0.893, 3.771], [1.517, 0.876, 0.622], [0.001, 1.789, 6.264], [0.003, 1.753, 8.15], [1.548, 0.894, 8.776], [1.551, 0.895, 5.663], [-1.556, 4.482, 1.258], [-1.555, 4.479, 3.159], [-0.006, 3.578, 3.767], [-0.032, 3.563, 0.682], [-1.552, 4.479, 6.264], [-1.583, 4.499, 8.15], [-0.003, 3.58, 8.783], [-0.003, 3.58, 5.667], [3.103, 1.792, 1.252], [3.103, 1.791, 3.209], [4.657, 0.9, 3.784], [4.688, 0.916, 0.598], [3.1, 1.79, 6.272], [3.098, 1.789, 8.176], [4.654, 0.897, 8.762], [4.652, 0.899, 5.674], [1.559, 4.482, 1.266], [1.554, 4.479, 3.22], [3.108, 3.583, 3.784], [3.137, 3.602, 0.598], [1.551, 4.477, 6.26], [1.581, 4.495, 8.153], [3.104, 3.582, 8.762], [3.104, 3.58, 5.674], [0.002, 1.785, 11.313], [-0.001, 1.787, 13.215], [1.547, 0.893, 13.826], [1.517, 0.876, 10.678], [-1.556, 4.482, 11.313], [-1.555, 4.479, 13.215], [-0.006, 3.578, 13.823], [-0.032, 3.563, 10.737], [3.103, 1.792, 11.307], [3.103, 1.791, 13.265], [4.657, 0.9, 13.84], [4.688, 0.916, 10.654], [1.559, 4.482, 11.321], [1.554, 4.479, 13.276], [3.108, 3.583, 13.84], [3.137, 3.602, 10.654], [0.0, 1.791, 16.315], [0.0, 1.791, 18.213], [1.549, 0.896, 18.812], [1.552, 0.895, 15.722], [0.0, 1.791, 21.305], [0.0, 1.791, 23.209], [1.551, 0.896, 23.801], [1.548, 0.897, 20.706], [-1.545, 4.481, 16.328], [-1.548, 4.479, 18.223], [0.0, 3.58, 18.812], [0.0, 3.583, 15.722], [-1.549, 4.479, 21.294], [-1.517, 4.497, 23.186], [0.0, 3.581, 23.801], [0.0, 3.578, 20.706], [3.102, 1.784, 16.328], [3.102, 1.788, 18.223], [4.655, 0.896, 18.812], [4.652, 0.895, 15.722], [3.102, 1.788, 21.294], [3.102, 1.751, 23.186], [4.653, 0.896, 23.801], [4.656, 0.897, 20.706], [1.545, 4.481, 16.328], [1.548, 4.479, 18.223], [3.102, 3.582, 18.808], [3.102, 3.582, 15.783], [1.549, 4.479, 21.294], [1.517, 4.497, 23.186], [3.102, 3.582, 23.808], [3.102, 3.582, 20.709], [0.0, 1.791, 26.294], [0.0, 1.791, 28.192], [1.549, 0.896, 28.791], [1.552, 0.895, 25.701], [-1.545, 4.481, 26.307], [-1.548, 4.479, 28.202], [0.0, 3.58, 28.791], [0.0, 3.583, 25.701], [3.102, 1.784, 26.307], [3.102, 1.788, 28.202], [4.655, 0.896, 28.791], [4.652, 0.895, 25.701], [1.545, 4.481, 26.307], [1.548, 4.479, 28.202], [3.102, 3.582, 28.787], [3.102, 3.582, 25.762]]}, "superlattice_after_relaxing": {"cell_A": [[6.204, 0.0, 0.0], [-3.102, 5.373, 0.0], [0.0, 0.0, 30.052]], "symbols": ["Al", "N", "Al", "N", "Al", "N", "Al", "N", "Al", "N", "Al", "N", "Al", "N", "Ga", "N", "Ga", "N", "Al", "N", "Al", "N", "Al", "N", "Ga", "N", "Al", "N", "Al", "N", "Al", "N", "Al", "N", "Al", "N", "Al", "N", "Al", "N", "Ga", "N", "Al", "N", "Ga", "N", "Al", "N", "Al", "N", "Al", "N", "Al", "N", "Al", "N", "Al", "N", "Al", "N", "Al", "N", "Al", "N", "Al", "N", "Al", "N", "Al", "N", "Al", "N", "Al", "N", "Al", "N", "Al", "N", "Ga", "N", "Al", "N", "Al", "N", "Al", "N", "Al", "N", "Al", "N", "Al", "N", "Al", "N", "Al", "N"], "positions_A": [[0.001, 1.792, 1.262], [-0.001, 1.791, 3.166], [1.546, 0.893, 3.774], [1.516, 0.876, 0.641], [0.002, 1.789, 6.267], [0.003, 1.753, 8.154], [1.549, 0.894, 8.777], [1.55, 0.895, 5.668], [-1.55, 4.478, 1.259], [-1.551, 4.477, 3.164], [-0.006, 3.579, 3.778], [-0.034, 3.561, 0.641], [-1.552, 4.48, 6.267], [-1.582, 4.499, 8.154], [-0.003, 3.58, 8.787], [-0.003, 3.58, 5.676], [3.102, 1.792, 1.267], [3.103, 1.792, 3.222], [4.658, 0.9, 3.788], [4.688, 0.915, 0.621], [3.1, 1.79, 6.273], [3.099, 1.789, 8.179], [4.654, 0.897, 8.764], [4.653, 0.898, 5.68], [1.551, 4.477, 1.269], [1.552, 4.478, 3.227], [3.108, 3.584, 3.788], [3.136, 3.602, 0.617], [1.552, 4.478, 6.264], [1.581, 4.495, 8.158], [3.104, 3.582, 8.764], [3.105, 3.581, 5.68], [0.002, 1.784, 11.315], [-0.0, 1.787, 13.218], [1.546, 0.893, 13.829], [1.517, 0.876, 10.681], [-1.556, 4.482, 11.315], [-1.555, 4.479, 13.218], [-0.006, 3.578, 13.823], [-0.032, 3.563, 10.743], [3.103, 1.792, 11.309], [3.103, 1.792, 13.272], [4.659, 0.899, 13.842], [4.689, 0.916, 10.657], [1.559, 4.482, 11.322], [1.555, 4.479, 13.28], [3.108, 3.585, 13.842], [3.138, 3.602, 10.657], [0.001, 1.792, 16.322], [0.001, 1.792, 18.213], [1.55, 0.896, 18.808], [1.549, 0.894, 15.725], [-0.0, 1.791, 21.299], [-0.001, 1.791, 23.202], [1.551, 0.896, 23.796], [1.549, 0.897, 20.7], [-1.55, 4.478, 16.324], [-1.55, 4.478, 18.217], [0.001, 3.581, 18.808], [-0.003, 3.58, 15.721], [-1.548, 4.479, 21.29], [-1.517, 4.497, 23.181], [0.0, 3.581, 23.795], [0.0, 3.579, 20.7], [3.101, 1.791, 16.32], [3.101, 1.791, 18.216], [4.654, 0.896, 18.805], [4.655, 0.898, 15.733], [3.102, 1.788, 21.29], [3.102, 1.751, 23.181], [4.653, 0.896, 23.798], [4.655, 0.897, 20.698], [1.55, 4.477, 16.317], [1.551, 4.477, 18.214], [3.102, 3.582, 18.809], [3.105, 3.583, 15.734], [1.549, 4.479, 21.29], [1.517, 4.497, 23.181], [3.102, 3.582, 23.807], [3.102, 3.582, 20.706], [0.001, 1.792, 26.291], [0.002, 1.792, 28.187], [1.547, 0.894, 28.794], [1.551, 0.895, 25.694], [-1.543, 4.482, 26.302], [-1.546, 4.48, 28.194], [-0.004, 3.579, 28.794], [0.0, 3.582, 25.694], [3.1, 1.782, 26.307], [3.099, 1.786, 28.202], [4.656, 0.897, 28.786], [4.652, 0.895, 25.698], [1.543, 4.48, 26.307], [1.545, 4.477, 28.202], [3.104, 3.583, 28.778], [3.101, 3.582, 25.76]]}, "run_times": ["r²SCAN+rVV10 relaxation of a strained layer in VASP, 2 runs (32 atoms): 509 to 638 s each on 16 vCPUs (AMD EPYC).", "r²SCAN and HSE06 levels of a strained layer in VASP, 2 runs (32 atoms): 854 to 1,143 s each on 16 vCPUs (AMD EPYC).", "r²SCAN levels of a strained layer, without and with spin–orbit coupling, in VASP, 2 runs (32 atoms): 320 to 364 s each on 16 vCPUs (AMD EPYC).", "r²SCAN relaxation of the superlattice in VASP, 2 runs (96 atoms): 561 to 643 s each on 60 vCPUs (AMD EPYC, Intel Xeon)."]}